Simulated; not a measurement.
{"fragment": "RhCl(PF3)2", "formula": "RhP2ClF6", "covered_by": "H*, 20 in the cell, or 11.2 a nm²", "face": "Rh(211)", "about": "Part of a network of reactions for the thermal atomic layer deposition of Rh on itself. The slab was cut from the crystal at rev-vdW-DF2's lattice (a = 3.811 Å), and is 8.4 Å thick, with its lowest 50% of atoms held. It has (111) terraces three atoms wide, between (100) steps. In rev-vdW-DF2's tests of this slab with Cl, CO and an adatom, a finer k-mesh than the energies' moved an energy of adsorption by up to 0.02 eV (1.3%), a wider cell (where the site was the same) by 0.006 eV (0.4%), and more held layers by 0.03 eV (1.7%), where the percentages are of those energies' mean size. The clean slab has no moment in rev-vdW-DF2, but r²SCAN+rVV10 has a magnetic state that is 2 meV an atom lower, which isn't used.", "method": "Plane-wave PAW DFT in our DFT code. rev-vdW-DF2 made the structures and vibrations, from starts that learned potentials proposed, and r²SCAN+rVV10, optB88-vdW and RPBE are single points on those structures. optB88-vdW is close kin to rev-vdW-DF2, so their agreement shows little. RPBE has no dispersion, so it binds large fragments too weakly, to the slab and to each other. A star marks what is adsorbed. Energies are electronic, with no zero-point energy unless they say so. PET-MAD ran with D3 dispersion. The slab is Rh120, with its lowest 60 atoms held, in a cell of 1.78 nm² by 25 Å, with a dipole correction. Its k-mesh is 2×2 shifted for structures and 2×2 shifted for energies, which are extrapolated from a Gaussian smearing of 0.2 eV. Each energy had a search for lower electronic states. rev-vdW-DF2's also tested for a magnet, and the other methods have spin only where it found one. In a bond or a structure the slab's atoms are marked (s) and the layer's (l), and z is from the slab's highest atom under the layer alone. Atoms count as bonded within 1.22 times the sum of their covalent radii plus 0.1 Å, and hollows of different stacking aren't told apart. The layer's copies are spectators, and whatever the equation names is added to them. Every structure has that same count, which stay whole on the slab but are arranged anew, and its energy is taken against the layer alone, as its own search arranged it, which needn't be the lowest way. What is added can squeeze the spectators into the rest of a small cell, which can cost more than on a wide face at this coverage. Only a metal atom that is added, bare or in a complex, may bond to spectators, and not if one of its ligands is their like. Any other bond to one counts as another species, and so as another step. Whether such a layer would form, or last at a process's temperature, isn't tested here.", "the_layer_alone_in_rev-vdW-DF2": {"copies_by_their_bonds": {"H to 2 Rh": 10, "H to 3 Rh": 10}}, "known_errors": ["Against 9 binding energies of H, O and small molecules on Ru, Rh and Ir, derived from measurements, the mean absolute error was 0.33 eV (29% of the mean size) in rev-vdW-DF2, 0.49 (43%) in r²SCAN+rVV10, 0.33 (29%) in optB88-vdW and 0.29 (25%) in RPBE. In rev-vdW-DF2, all of them were too strong. RPBE's error is mostly that of NH₃ and two alkanes, which it binds too weakly or not at all. In rev-vdW-DF2, 7 differences between them of over 0.2 eV (0.61 on average) were 25% off, and 100% had the right sign. So rev-vdW-DF2 missed our pass mark (0.2 eV and 25%, with differences under 50% off and 85% right in sign). Trends between faces are barely tested. No measured case had a halogen, a precursor or a large ligand, or was on Mo or a compound.", "In all 26 whole reactions that were checked against tabulated enthalpies (of metal halides, carbonyls and RuO₄), all four methods put the way from the gaseous precursor to the film too far uphill, by a mean 1.6 to 1.9 eV a molecule (47% to 57% of the mean size). Their spread doesn't show this error, and how it's shared among the steps is unknown.", "That check is of clean faces. Among spectators only two values were checked, water's binding among O on Ru and CO's barrier to burning among O on Rh (with 0.44 of a layer, against the measured 0.5), and the mean absolute error was 0.18 eV (20% of the mean size) in rev-vdW-DF2, 0.33 (37%) in r²SCAN+rVV10, 0.18 (21%) in optB88-vdW and 0.27 (30%) in RPBE. These are too few for a pass.", "A lower arrangement may exist. A fragment that is no step's reactant has seldom had such a start.", "Of 161 random states and tops on covered faces, a search twice as long from another seed found one lower by over 0.1 eV for 29 (18%), by 1.12 eV at most, and only a higher one for 25. It found one for 1 of the 2 that had none.", "In 14 random cases with no spin in the narrower cells, VASP's r²SCAN+rVV10 gave the saddles' heights over their two ends within 0.008 eV of this program's on average (1.0% of their mean size), and 0.04 eV at worst."], "search": "The learned potential PET-MAD relaxed 56 starts, and then 32 changes to the lowest. The starts brought the free molecule down onto the layer or into a hole in it, or took its poses from the clean face, so a lower form may lie behind a barrier. One more had DFT's state on the clean face, held while the spectators settled. Some were set aside, as it broke up (16 starts). Another learned potential relaxed the lowest again. DFT relaxed 6 of the proposed structures.", "outcome": "No minimum was found in which it and the layer both stay whole, with no bond between them that would count as another species. In rev-vdW-DF2 the lowest of the starts that broke gave RhCl(PF3)* + PF3*.", "run_times": ["a search for a fragment's layers with the learned potential PET-MAD (162 atoms): 3,652 s on 16 vCPUs (AMD EPYC).", "anneals by molecular dynamics, and relaxations with a learned potential, and not DFT (140 atoms): 106 s on one shared H100.", "relaxations with a learned potential, and not DFT, 2 runs (140 to 150 atoms): 1 s each on one shared H100.", "rev-vdW-DF2 relaxation of a slab in our DFT code, 10 runs (140 to 150 atoms): 114 to 4,180 s each on 16 vCPUs (AMD EPYC, Intel Xeon).", "rev-vdW-DF2 single point on a slab in our DFT code, with a search for lower electronic states, 6 runs (140 to 150 atoms): 67 to 1,032 s each on 16 vCPUs (AMD EPYC, Intel Xeon).", "a search for a fragment's poses with the learned potential PET-MAD (130 atoms): 2,266 s on 16 vCPUs (AMD EPYC).", "a search for a fragment's poses among spectators with the learned potential PET-MAD (150 atoms): 1,248 s on 16 vCPUs (AMD EPYC).", "a search for spectators' places around a held fragment with the learned potential PET-MAD (150 atoms): 155 s on 16 vCPUs (AMD EPYC).", "r²SCAN+rVV10 single point on a slab in our DFT code, with a search for lower electronic states, 3 runs (140 to 150 atoms): 243 to 822 s each on 16 vCPUs (AMD EPYC, Intel Xeon).", "optB88-vdW single point on a slab in our DFT code, with a search for lower electronic states, 3 runs (140 to 150 atoms): 122 to 277 s each on 16 vCPUs (Intel Xeon).", "RPBE single point on a slab in our DFT code, with a search for lower electronic states, 3 runs (140 to 150 atoms): 108 to 211 s each on 16 vCPUs (AMD EPYC, Intel Xeon).", "rev-vdW-DF2 relaxation with a molecule's height held in our DFT code, with the learned potential PET-MAD choosing the steps, 2 runs (150 atoms): 1,920 to 3,187 s each on 16 vCPUs (Intel Xeon)."]}